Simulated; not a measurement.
{"formula": "GdVO4", "space_group": "I4_1/a", "property": "thermal expansion", "method": {"name": "the quasi-harmonic approximation to first order (Grüneisen's relation), by finite displacements in r²SCAN", "program": "The DFT code for the forces and stresses, with our own scripts for the phonons and their sums", "known_error": "In our test of r²SCAN on 31 insulators without moments, mostly simple and all bonded in three dimensions, the mean coefficient near 300 K was typically 9% from the measured one, and nine in ten were within 20%, while the seven whose axes were compared, all uniaxial, were typically 1 × 10⁻⁶/K off along an axis and 4 at worst, which a crystal that expands more may exceed."}, "notes": ["The phonons are frozen waves at 3 special wavevectors, in supercells of up to 24 atoms, with the crystal pulled and pushed by up to 0.8%.", "The modes and the stiffness are kept as at 0 K, so above 300 K a real crystal's coefficient usually rises further than these do.", "The full quasi-harmonic approximation, which lets the crystal soften as it swells and here, as a simplification, takes each frequency as a straight line in the strain, tends to overshoot in insulators.", "The listed modes are at the volume of 0 K, and their Grüneisen parameters are for pressure from all sides. A single mode's is less sure than a group's, above all at a low frequency.", "Left out are defects, melting and other changes of phase, and any anharmonicity beyond the modes' shift with strain.", "The spins are held in their order of 0 K at every temperature, so the change of volume as that order is lost, as in Invar, is left out too, as is their heat capacity.", "Heat's excitation of an ion's low-lying d or f levels isn't calculated, so where such levels are unequally filled the axes can be far off.", "A mean coefficient is over the directions, and at one temperature unless a range is named. The bulk moduli are Reuss's bound. Those at 0 and 300 K are the static lattice's at those temperatures' volumes, so they have only the softening that comes from swelling. The modes are grouped by frequency, and their Grüneisen parameters are weighted by heat capacity. Those, the thermal pressures and any compliances are at the volume of 0 K with zero-point motion, and the mean coefficient is the thermal pressure over three times the modulus there.", "Wavevectors q are in the reciprocal axes of the conventional cell.", "The remaining notes are on the crystal's structure and ground state.", "In a wide-gap oxide of Ti, V, Nb, Ta, Mo or W, the gap in r²SCAN is typically 0 to 15% below the measured edge of absorption, by our tests.", "r²SCAN can choose the wrong magnetic order, or give one to a crystal that really has none."], "values": {"mean_linear_expansion_at_300_K_1e-6_per_K": 6.8, "expansion_by_axis_at_300_K_1e-6_per_K": {"a": 4.8, "b": 4.8, "c": 10.8}, "thermal_pressure_by_axis_at_300_K_MPa_per_K": {"a": 2.8, "b": 2.8, "c": 3.2}, "compliances_at_0_K_per_TPa": {"S11 + S12": 3.82, "S13": -1.85, "S33": 6.55}, "mean_linear_expansion_by_temperature_1e-6_per_K": {"100 K": 3.4, "200 K": 5.7, "300 K": 6.8, "400 K": 7.4, "500 K": 7.7, "700 K": 8.0, "1000 K": 8.2, "1300 K": 8.3}, "mean_linear_expansion_from_300_to_1000_K_1e-6_per_K": 7.9, "fully_quasi_harmonic_expansion_at_300_K_1e-6_per_K": 7.0, "mean_gruneisen_parameter_at_300_K": 1.19, "mean_frequency_by_third_of_the_modes_cm-1": {"lowest": 143, "middle": 310, "highest": 677}, "gruneisen_parameter_by_third_of_the_modes": {"lowest": 1.4, "middle": 1.1, "highest": 0.8}, "part_of_mean_expansion_by_third_of_the_modes_1e-6_per_K": {"lowest": 3.5, "middle": 2.3, "highest": 1.0}, "thermal_pressure_at_300_K_MPa_per_K": 3.0, "zero_point_swelling_percent_of_volume": 0.58, "volume_at_300_K_Å3_per_atom": 12.3, "density_at_300_K_g_per_cm3": 6.12, "static_bulk_modulus_GPa": 151, "bulk_modulus_at_0_K_GPa": 148, "bulk_modulus_at_300_K_GPa": 145, "heat_capacity_at_constant_pressure_at_300_K_J_per_K_mol_atoms": 18.8, "specific_heat_at_300_K_J_per_g_K": 0.415, "calculated_wavevectors": [{"at": "q = (0, 0, 1)", "percent_of_zone": 25.0, "modes_as_cm-1_and_gruneisen_parameter": [[75, 1.6], [75, 1.6], [89, 1.4], [89, 1.4], [138, 2.5], [138, 2.5], [153, 0.6], [153, 0.6], [170, 1.82], [170, 1.82], [175, 0.21], [175, 0.21], [217, 2.47], [217, 2.47], [254, 0.88], [254, 0.88], [281, 0.68], [281, 0.68], [360, 0.44], [360, 0.44], [373, 1.5], [373, 1.5], [394, 0.98], [394, 0.98], [431, 0.69], [431, 0.69], [457, 1.35], [457, 1.35], [729, 0.86], [729, 0.86], [765, 0.75], [765, 0.75], [829, 0.64], [829, 0.64], [853, 0.69], [853, 0.69]]}, {"at": "q = (1/2, 0, 1/2)", "percent_of_zone": 50.0, "modes_as_cm-1_and_gruneisen_parameter": [[86, 0.7], [97, 1.8], [104, 1.2], [114, 1.2], [124, 1.8], [151, 2.0], [155, 1.6], [160, 1.9], [173, 3.18], [177, 1.49], [197, 1.1], [210, 1.23], [224, 0.77], [235, 0.57], [245, 1.05], [267, 1.76], [272, 0.07], [306, 0.87], [318, 0.38], [340, 1.21], [370, 1.16], [376, 1.01], [379, 1.41], [390, 0.96], [423, 0.88], [442, 1.14], [442, 0.84], [462, 1.07], [726, 0.74], [730, 0.77], [758, 0.76], [761, 0.72], [801, 0.74], [837, 0.64], [840, 0.67], [903, 0.66]]}, {"at": "q = (1/2, 1/2, 0)", "percent_of_zone": 25.0, "modes_as_cm-1_and_gruneisen_parameter": [[89, 1.1], [89, 1.1], [101, 1.2], [101, 1.2], [129, 1.5], [129, 1.5], [162, 2.2], [162, 2.2], [204, 1.03], [204, 1.03], [209, 0.47], [209, 0.47], [216, 1.41], [216, 1.41], [248, 1.37], [248, 1.37], [284, 1.64], [284, 1.64], [323, 0.73], [323, 0.73], [364, 1.44], [364, 1.44], [411, 0.94], [411, 0.94], [413, 0.92], [413, 0.92], [457, 0.83], [457, 0.83], [742, 0.75], [742, 0.75], [767, 0.68], [767, 0.68], [827, 0.72], [827, 0.72], [845, 0.67], [845, 0.67]]}]}, "measured": ["Measured on GdVO4 (I41/amd): bulk modulus 114.6 GPa (powder, ultrasonic measurements).", "Measured on GdVO4 (zircon, I41/amd): density 5.48 g/cm³ (single crystal).", "Measured on GdVO4 (I41/amd): density 5.47 g/cm³ (single crystal).", "Measured on GdVO4 (zircon type, I41/amd): heat capacity 136.27 J/(mol K) (single crystal, 330 K, Nd-doped).", "Measured on GdVO4 (I41/amd): linear thermal expansion coefficient 6.06 10⁻⁶/K (303 to 1173 K, high-temperature powder XRD).", "Measured on GdVO4 (I41/amd): linear thermal expansion coefficient 4.05 10⁻⁶/K (powder, in the basal plane, 303 to 1173 K, high-temperature X-ray diffraction).", "Measured on GdVO4 (zircon, I41/amd): linear thermal expansion coefficient 7.3 10⁻⁶/K (single crystal, along c).", "Measured on GdVO4 (I41/amd): volume 13.86 Å³/atom (293 K, diffraction)."], "structure": {"origin_choice": 2, "cell": {"a": 5.071, "c": 11.374}, "sites": [["Gd", "4a", 0, 0.25, 0.125], ["V", "4b", 0, 0.25, 0.625], ["O", "16f", 0.1409, 0.0016, 0.2952]], "relaxed_in": "r²SCAN", "starting_structure": "a guess, made by putting other elements into another crystal's structure, and relaxing or resizing it with learned potentials"}, "ground_state": {"method": "r²SCAN", "program": "dft", "energy_above_hull_meV_per_atom": 22, "magnetic_order": "antiferromagnetic"}, "notes_on_the_results": {"notes": ["As a check, a set that samples the zone more coarsely (2 special wavevectors, in supercells of up to 24 atoms) gives a mean coefficient of 6.9 × 10⁻⁶/K and a mean Grüneisen parameter of 1.20, both at 300 K. Along an axis the two sets' coefficients differ by up to 0.2 × 10⁻⁶/K. Both sets were chosen by the learned potential PET-OMat, which gives 7.9 × 10⁻⁶/K for the mean coefficient at 300 K, on a structure that the potential relaxed and DFT didn't.", "In the coarser set of wavevectors, the Grüneisen parameters of the groups of modes differ by up to 0.03, and their mean frequencies by up to 3%.", "No mode at these wavevectors has a negative Grüneisen parameter.", "In DFT the crystal has no imaginary mode at the wavevectors that were calculated for these numbers, near the volume that zero-point motion gives it. It is stable throughout the zone in the learned potential PET-OMat, on a structure that the potential relaxed and DFT didn't.", "A separate calculation of its harmonic spectrum, by frozen waves, found no imaginary mode at its own wavevectors.", "The remaining notes are on the crystal's structure and ground state.", "The crystal lies 22 meV per atom above another structure of this formula, a measured one (COD 1527824) in space group I4_1/amd."]}, "run_times": {"this_property": ["The learned potential PET-OMat, relaxation, and quasi-harmonic phonons in supercells (12-atom unit cell): 69 s on 4 vCPUs (Intel Xeon).", "r²SCAN single point, 16 runs (12 atoms, 144 k-points, spin-polarised): 30 to 45 s each on 4 vCPUs (Intel Xeon), summing to 10 min.", "r²SCAN single point, 128 runs (24 atoms, spin-polarised): from 21 s (60 k-points) to 90 s (64 k-points) on 16 vCPUs, summing to 1.8 h.", "Together these used 30 vCPU-hours."]}}